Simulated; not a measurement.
{"formula": "LaPdCrO6", "space_group": "P-31c", "property": "Bader charges", "method": {"name": "r²SCAN, with Bader's analysis of the density", "program": "our DFT code", "known_error": "In our tests on over 100 crystals, our DFT code's and VASP's mean charges of an element differed by 0.01 e in the median, and by about 0.3 e at most, in perchlorates, where our DFT code's match a calculation with all the electrons."}, "notes": ["A Bader charge is not an oxidation state: in a salt it's usually smaller, and in an alloy it also counts how the atoms share the space.", "Our own script averages the atoms' charges, and gives any maximum of the density on a bond between two like atoms of a non-metal or metalloid to those atoms.", "The remaining notes are on the crystal's structure and ground state.", "r²SCAN can choose the wrong magnetic order, or give one to a crystal that really has none."], "caution": "The crystal's structure or ground state is in some doubt; see the notes after the results.", "structure": {"cell": {"a": 5.095, "c": 10.239}, "sites": [["La", "2b", 0, 0, 0], ["Pd", "2c", "1/3", "2/3", 0.25], ["Cr", "2d", "2/3", "1/3", 0.25], ["O", "12i", 0.0166, 0.3865, 0.6462]], "relaxed_in": "r²SCAN", "starting_structure": "a calculated one from the Open Quantum Materials Database"}, "values": {"mean_charges_e": {"La": 2.3, "Pd": 1.56, "Cr": 2.19, "O": -1.01}, "mean_basin_volumes_Å3": {"La": 19.1, "Pd": 10.7, "Cr": 6.3, "O": 13.2}}, "ground_state": {"method": "r²SCAN", "program": "our DFT code", "energy_above_hull_meV_per_atom": 135, "magnetic_order": "ferromagnetic", "kind_of_order_is_decided_in_this_method": false}, "notes_on_the_results": {"notes": ["The remaining notes are on the crystal's structure and ground state.", "The magnetic order is undecided, since the lowest states are too close to rank with confidence.", "The gap depends on the order: in r²SCAN and on the same k-points, another state, with opposed spins and no net moment, has a gap that is 0.12 eV wider.", "Without a U, the gap in r²SCAN of a compound with moments on an open d shell can be several times too narrow."]}, "run_times": {"this_property": ["Our DFT code, r²SCAN single point with Bader charges (18 atoms, 256 k-points, spin-polarised): 24 s on 16 vCPUs (AMD EPYC)."]}}